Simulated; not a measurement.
{"formula": "LaCe2Ge", "space_group": "P2_1/m", "property": "Bader charges", "method": {"name": "r²SCAN, with Bader's analysis of the density", "program": "our DFT code", "known_error": "In our tests on over 100 crystals, our DFT code's and VASP's mean charges of an element differed by 0.01 e in the median, and by about 0.3 e at most, in perchlorates, where our DFT code's match a calculation with all the electrons."}, "notes": ["A Bader charge is not an oxidation state: in a salt it's usually smaller, and in an alloy it also counts how the atoms share the space.", "Our own script averages the atoms' charges, and gives any maximum of the density on a bond between two like atoms of a non-metal or metalloid to those atoms.", "Electrons between the atoms, as in an electride, count as an atom's unless the density has a maximum there.", "The remaining notes are on the crystal's structure and ground state.", "r²SCAN leaves the 4f electron of trivalent Ce at the Fermi level, which can make an insulator a metal. A partly filled 4f shell has several states in r²SCAN, and a calculation can end in one that is up to 0.1 eV per atom above the lowest."], "caution": "The crystal's structure or ground state is in some doubt; see the notes after the results.", "values": {"mean_charges_e": {"La": 1.25, "Ce": 0.25, "Ge": -1.74}, "mean_basin_volumes_Å3": {"La": 26.4, "Ce": 25.5, "Ge": 32.2}}, "structure": {"cell": {"a": 4.448, "b": 4.365, "c": 11.474, "beta": 100.09}, "sites": [["La", "2e", 0.2012, 0.25, 0.3941], ["Ce", "2e", 0.5049, 0.25, 0.12], ["Ce", "2e", 0.8853, 0.25, 0.8807], ["Ge", "2e", 0.3196, 0.25, 0.682]], "relaxed_in": "r²SCAN", "starting_structure": "a calculated one from the Alexandria database"}, "ground_state": {"method": "r²SCAN", "program": "our DFT code", "energy_above_hull_meV_per_atom": 25, "magnetic_order": "antiferromagnetic"}, "notes_on_the_results": {"notes": ["The remaining notes are on the crystal's structure and ground state.", "DFT often gives a metal weak moments that the real one lacks, so this one's may not be real."]}, "run_times": {"this_property": ["Our DFT code, r²SCAN single point with Bader charges (16 atoms, 240 k-points, spin-polarised): 4.6 min on 16 vCPUs (Intel Xeon)."]}}